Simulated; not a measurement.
{"formula": "CdV2O6", "space_group": "C2/m", "property": "point defect", "of": {"defect": "Mo on V's site"}, "method": {"name": "DD-RSH-CAM supercell at one k-point, with the atoms held where r²SCAN left them after a search in PBEsol, and corrected for its size", "program": "Our DFT code for the hybrid's energies, with VASP 6.6.1 for the search and the defect's orbitals, our DFT code for the band gap and the permittivities, and pydefect 0.10.1 for the correction", "known_error": "Seventeen donors' levels were 0.19 eV from measured ones on average, but the six deeper than 0.1 eV were 0.4 off and the worst 1.7. Those checks against measurement, and any on this hybrid's levels in the notes, took its energies from VASP, and weren't repeated with our DFT code's, which are used here."}, "notes": ["Charges from +1 to −1 were calculated, in a supercell of 72 atoms whose images lie 9.9 Å apart. There, at one mean-value k-point, away from Γ, VASP relaxed ten defect structures with PBEsol, and then, with r²SCAN, the best at each charge that the defect held. A relaxation stops, often at its first step in the second functional, once it is predicted to gain under 4 meV more in the first or 8 meV in the second, and that gain is counted. One that runs out of steps may have up to 50 meV left. The size correction (after Kumagai and Oba) uses a static permittivity of 9 to 27 by axis.", "Only the nearest neighbours are listed, so longer bonds may be left out.", "The remaining notes are on the crystal's structure and ground state.", "In our tests on thirteen oxides of pentavalent V, the gap in r²SCAN was from 13% narrower than the measured one to 30% wider, and more often wider."], "caution": "Some of these results are doubtful; see the notes after them.", "values": {"host_band_gap_eV": 4.69, "stable_charges": [1, 0], "further_charges_may_be_stable": true, "transition_levels": [{"charges": "+1/0", "above_valence_band_eV": 2.85, "below_conduction_band_eV": 1.84}]}, "structure": {"cell": {"a": 9.403, "b": 3.538, "c": 6.979, "beta": 112.48}, "sites": [["Cd", "2a", 0, 0, 0], ["V", "4i", 0.1863, 0, 0.6398], ["O", "4i", 0.0298, 0, 0.6976], ["O", "4i", 0.3051, 0, 0.4361], ["O", "4i", 0.3338, 0, 0.8706]], "relaxed_in": "r²SCAN", "starting_structure": "a measured one from the Crystallography Open Database"}, "ground_state": {"method": "r²SCAN", "program": "our DFT code", "energy_above_hull_meV_per_atom": 0, "magnetic_order": "none"}, "notes_on_the_results": {"notes": ["VASP then ran DD-RSH-CAM on four of the defect's structures and on the perfect cell, with the atoms held. Those are the states that were stable in r²SCAN or might become so, with any other spin that lay lowest in PBEsol but that neither of the two could hold, and the hybrid hasn't tested any other charge. The valence-band top is the perfect cell's highest level, moved by r²SCAN's step from its k-point to the true top, and the gap of 4.7 eV is DD-RSH-CAM's by our DFT code. DD-RSH-CAM's share of exact exchange falls from 100% at short range to 19% at long range, which is the inverse of the crystal's electronic permittivity, and is half way between at 0.3 Å. Where a band edge is made of d levels whose shell isn't full, DD-RSH-CAM's gap can be far too wide: by 1 to 3 eV in the monoxides from MnO to NiO (Liu et al., 2020, J. Phys.: Condens. Matter 32, 015502). In our tests it is 0.7 eV too wide in TiO₂, whose shell is empty, and in LiCoO₂, whose cobalt has no moment, it is 6.5 eV where HSE06 gives 4.2. Our DFT code then ran each of VASP's DD-RSH-CAM supercells again, with its own PAW files, starting from VASP's spins, and sought no other spin. The hybrid's energies and forces, the potentials for its size corrections and the perfect cell's levels are all our DFT code's. VASP's runs give only the shapes and heights of the defect's orbitals, which decide whether a state counts, and the atoms' shares of the spin.", "As the Fermi level rises through the gap, the defect's charge goes from +1 to 0. (+1/0) lies 2.85 eV above the valence-band top and 1.84 eV below the conduction-band bottom. No negative state was found to be stable in the gap.", "At a charge of +1, it has 4 O at 1.73 to 1.87 Å, where V had 4 O at 1.67 to 1.86 Å. At a charge of 0, with one unpaired electron and 84% of the atoms' spin on one V, it has 5 O at 1.74 to 2.06 Å, where V had 4 O at 1.67 to 1.86 Å.", "At a charge of 0, DD-RSH-CAM leaves a force of 2.7 eV/Å, net of any in the perfect cell, on an atom, so that state might gain up to some tenths of an eV by relaxing.", "Where Mo has a partly filled d or f shell, its levels are less sure, since its structures and spins come from semilocal functionals, and a hybrid too can misplace such a shell. At a charge of −1 the extra electrons spread widely from each of the search's usual starting structures that settled in PBEsol, whose conduction band lies too low. So four distorted starting structures were relaxed again at a k-point where that band lies 0.07 eV higher. None gave a settled structure with those electrons localised in the gap. A DX centre isn't ruled out.", "Another form of this crystal is 1 meV per atom lower, so this one may be unstable to a distortion that this supercell can't hold."]}, "run_times": {"this_property": ["Our DFT code, r²SCAN DFPT permittivity and Born charges with their ground state (9 atoms, 144 k-points, further k-points of its own for the field's response): 10 s on 16 vCPUs (AMD EPYC).", "Our DFT code, RPA@r²SCAN dielectric matrix at one q-point with its ground state (9 atoms, 9 k-points, 963 empty bands, 150 eV screening cutoff): 12 s on 16 vCPUs (Intel Xeon).", "Our DFT code, DD-RSH-CAM single point (9 atoms, 100 k-points): 43 s on 16 vCPUs (AMD EPYC).", "Our DFT code, DD-RSH-CAM's screened stand-in single point with band energies (9 atoms, 100 k-points, bands at 6 k-points): 46 s on 16 vCPUs (AMD EPYC).", "Our DFT code, r²SCAN single point (9 atoms, 100 k-points): 6 s on 4 vCPUs (Intel Xeon 6975P-C).", "Our DFT code, HSE06 single point with band energies (9 atoms, 100 k-points, bands at 6 k-points): 36 s on 16 vCPUs (AMD EPYC).", "Our DFT code, r²SCAN single point with band energies (9 atoms, 225 k-points, bands at 4 k-points): 15 s on 4 vCPUs (Intel Xeon Platinum 8259CL).", "Our DFT code, r²SCAN DFPT Γ-point phonons, permittivity and Born charges with their ground state (9 atoms, 144 k-points, further k-points of its own for the field's response): 14 s on 16 vCPUs (AMD EPYC).", "pydefect, finite-size charge corrections, 22 runs: 2 to 3 s each on 4 vCPUs (AMD EPYC), summing to 53 s.", "Our DFT code, DD-RSH-CAM single point of a supercell, 5 runs (72 atoms, 1 k-point): from 5.2 min to 35 min (spin-polarised) on 4 vCPUs (Intel Xeon), summing to 74 min.", "Its runs, timed or not, include those on the perfect crystal, and the semilocal search for the defect's structures."]}}